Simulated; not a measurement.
{"formula": "Bi6WO12", "space_group": "R-3", "property": "point defect", "of": {"defect": "Bi on W's site"}, "method": {"name": "HSE06 supercell at one k-point, with the atoms held where r²SCAN+rVV10 left them after a search in PBEsol, and corrected for its size", "program": "VASP 6.6.1, with our DFT code for the band gap and the permittivities, and pydefect 0.10.1 for the correction"}, "notes": ["Charges from +1 to −1 were calculated, in a supercell of 76 atoms whose images lie 10.4 Å apart. There, at one mean-value k-point, away from Γ, VASP relaxed nine defect structures with PBEsol, and then, with r²SCAN+rVV10, the best at each charge that the defect held. A relaxation stops, often at its first step in the second functional, once it is predicted to gain under 4 meV more in the first or 8 meV in the second, and that gain is counted. One that runs out of steps may have up to 50 meV left. The size correction (after Kumagai and Oba) uses a static permittivity of 37 to 82 by axis.", "Only the nearest neighbours are listed, so longer bonds may be left out.", "In such a compound of Bi and W, HSE06's gap may be too wide as well as too narrow, and the levels' depths err with it.", "The remaining notes are on the crystal's structure and ground state.", "Without spin–orbit coupling, a wide gap in r²SCAN+rVV10 of an oxide of Bi is typically within about 10% of the measured edge of absorption.", "With spin–orbit coupling a gap in r²SCAN+rVV10 is usually too narrow, so it needn't be nearer the real one than the gap without."], "caution": "Some of these results are doubtful; see the notes after them.", "values": {"host_band_gap_eV": 3.33, "stable_charges": null, "transition_levels": [{"charges": "0/-1", "above_valence_band_eV": null, "below_conduction_band_eV": null}]}, "structure": {"cell": {"a": 10.357, "c": 9.315}, "sites": [["Bi", "18f", 0.0474, 0.2407, 0.6582], ["W", "3a", 0, 0, 0], ["O", "18f", 0.0423, 0.1704, 0.8835], ["O", "18f", 0.0398, 0.2012, 0.3869]], "relaxed_in": "r²SCAN+rVV10", "starting_structure": "a calculated one from the Alexandria database"}, "ground_state": {"method": "r²SCAN+rVV10", "program": "our DFT code", "energy_above_hull_meV_per_atom": 16, "magnetic_order": "none"}, "notes_on_the_results": {"notes": ["VASP then ran HSE06 on two of the defect's structures and on the perfect cell, with the atoms held. Those are the states that were stable in r²SCAN or might become so, and the hybrid hasn't tested any other charge. The valence-band top is the perfect cell's highest level, moved by r²SCAN's step from its k-point to the true top, and the gap of 3.3 eV is HSE06's by our DFT code. These values leave out spin–orbit coupling, which narrows the ground state's gap by 0.53 eV.", "The study in r²SCAN has these doubts. A separate search, for the crystal's doping limits, found this defect lower, with a formation energy at the valence-band top of 3.56 eV at a charge of −2 and 4.95 eV at −3. So which charges are stable isn't settled, nor is any level or energy that this undercuts. The hybrid ran only on its structures, so a level beside a charge of −2 and −3 isn't settled here either.", "As the Fermi level rises through the gap, the defect's charge seems to go from 0 to −1. (0/−1) isn't settled: at a charge of 0, the search for a trapped hole found only one that has at most a quarter of its orbital on any one atom, and whose depth this method can't give. Such a carrier can still be a small polaron that one atom shares with its neighbours. By r²SCAN or r²SCAN+rVV10, with the self-interaction taken out, most that we examined had over two thirds of their orbital on seven atoms. It isn't known whether the defect can turn positive.", "Counting from the valence-band top, the study from r²SCAN+rVV10's energies, in the same gap, has (0/−1) not settled.", "At a charge of −1, it has 6 O at 2.12 Å, where W had 6 O at 1.93 Å.", "In HSE06 some of the charge is in a band at a charge of 0, so that state is left out.", "These further numbers aren't settled. A state at a charge of 0 isn't counted, since some of the charge is in a band. If it is counted, then by HSE06's own states, at 0 and −1, (0/−1) lies 0.00 eV inside the valence band. The energy of a hole in a wide orbital depends on the cell. At its one k-point, the perfect crystal's highest filled level lies 0.15 eV below the valence-band top, and the hole gains up to 0.11 eV by exchange with itself."], "on_the_method": {"known_error": "This sort of defect wasn't checked systematically, but donors' levels deeper than 0.1 eV were 0.3 eV from measured ones on average, and anion vacancies' 0.5 eV."}}, "run_times": {"this_property": ["Our DFT code, r²SCAN single point, 2 runs (19 atoms): 6 s (54 k-points) and 16 s (162 k-points) on 4 vCPUs (Intel Xeon 6975P-C).", "Our DFT code, r²SCAN single point with band energies, 3 runs (19 atoms): from 12 s (54 k-points, bands at 40 k-points) to 15 s (54 k-points, bands at 47 k-points) on 4 vCPUs, summing to 39 s.", "Our DFT code, HSE06 single point with band energies (19 atoms, 54 k-points, bands at 3 k-points): 2.0 min on 16 vCPUs (AMD EPYC).", "Our DFT code, r²SCAN DFPT Γ-point phonons, permittivity and Born charges with their ground state (19 atoms, 4×4×4 k-mesh, further k-points of its own for the field's response): 67 s on 16 vCPUs (AMD EPYC).", "pydefect, finite-size charge corrections, 16 runs: 3 to 4 s each on 4 vCPUs (AMD EPYC), summing to 50 s.", "Its runs, timed or not, include those on the perfect crystal, and the semilocal search for the defect's structures."]}}